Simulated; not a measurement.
{"formula": "FeTaSe3", "space_group": "P2_1/m", "property": "Bader charges", "method": {"name": "r²SCAN+rVV10, with Bader's analysis of the density", "program": "our DFT code", "known_error": "In our tests on over 100 crystals, our DFT code's and VASP's mean charges of an element differed by 0.01 e in the median, and by about 0.3 e at most, in perchlorates, where our DFT code's match a calculation with all the electrons."}, "notes": ["Sites are numbered by element in the order of the structure's list, and are given only where an element's atoms differ by 0.05 e or more.", "A Bader charge is not an oxidation state: in a salt it's usually smaller, and in an alloy it also counts how the atoms share the space.", "Our own script averages the atoms' charges, and gives any maximum of the density on a bond between two like atoms of a non-metal or metalloid to those atoms.", "Electrons between the atoms, as in an electride, count as an atom's unless the density has a maximum there.", "The values leave out spin–orbit coupling.", "The remaining notes are on the crystal's structure and ground state.", "A non-collinear magnetic order, of which none was calculated, may be lower.", "r²SCAN+rVV10 can give a metal moments that are too large, or that the real one lacks, and can choose the wrong order."], "caution": "The crystal's structure or ground state is in some doubt; see the notes after the results.", "structure": {"cell": {"a": 6.998, "b": 3.51, "c": 9.862, "beta": 115.47}, "sites": [["Fe", "2e", 0.04, 0.25, 0.4051], ["Ta", "2e", 0.9627, 0.25, 0.812], ["Se", "2e", 0.2211, 0.25, 0.6794], ["Se", "2e", 0.3206, 0.25, 0.3326], ["Se", "2e", 0.7788, 0.25, 0.0001]], "relaxed_in": "r²SCAN+rVV10", "starting_structure": "a calculated one, made by putting other elements into a structure from the Materials Project or the Crystallography Open Database and relaxing it with the learned potential PET-OMat"}, "values": {"mean_charges_e": {"Fe": 0.57, "Ta": 1.71, "Se": -0.76}, "charges_of_unlike_sites_e": {"Se1": -0.72, "Se2": -0.72, "Se3": -0.84}, "mean_basin_volumes_Å3": {"Fe": 12.2, "Ta": 13.4, "Se": 27.9}}, "ground_state": {"method": "r²SCAN+rVV10", "program": "our DFT code", "energy_above_hull_meV_per_atom": 11, "magnetic_order": "antiferromagnetic"}, "notes_on_the_results": {"notes": ["The remaining notes are on the crystal's structure and ground state.", "The ground state's bands, in r²SCAN+rVV10, touch or overlap only slightly, and that functional can close a real gap."]}, "run_times": {"this_property": ["Our DFT code, r²SCAN+rVV10 single point with Bader charges (10 atoms, 480 k-points, spin-polarised): 1.8 min on 16 vCPUs (AMD EPYC)."]}}